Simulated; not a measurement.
{"formula": "BaYAgTeSe2", "space_group": "Cmcm", "property": "Seebeck coefficient against doping and temperature", "of": {"carriers": "holes"}, "method": {"name": "Boltzmann equation at a constant relaxation time, on HSE06's bands with spin–orbit coupling, as our own script fitted them to its levels and r²SCAN's", "program": "The DFT code and BoltzTraP2 26.3.1", "known_error": "In our only tests with gaps over 1 eV in r²SCAN, on three oxides and TiCoSb, whose gaps reach 2.2 eV, it fell short of all 14 measured coefficients, typically by a third. Our checks add no k-points between the lines that a note describes, so a value can occasionally be off by several times what they show, above all where many bands cross near an edge, as in a supercell."}, "notes": ["Each mass is that of one parabolic band with as many holes and the same conductivity or Seebeck coefficient.", "The values without an axis are for grains of all orientations side by side.", "While one sign of carrier conducts, the coefficient depends on how the relaxation time changes with energy, and not on its length. The second set of values has scattering in proportion to the density of states, which in doped crystals missed measurements by more, nearly always falling short, and sometimes had the wrong sign.", "The highest power factor is sought among the dopings of 10¹⁷ to 10²¹ per cm³ that give the coefficient the carriers' own sign, and leave the Fermi level within 0.5 eV of the gap.", "Doping only moves the Fermi level in the static crystal's bands, which is crude at 10²¹ per cm³. Phonon drag and polarons are left out, and whether the crystal can be so doped or so heated isn't calculated.", "The remaining notes are on the crystal's structure and ground state.", "r²SCAN+rVV10 puts Cu's and Ag's filled d levels too high, so such a compound's gap is typically 0.6 to 1.1 eV too narrow, and can close.", "With spin–orbit coupling a gap in r²SCAN+rVV10 is usually too narrow, so it needn't be nearer the real one than the gap without."], "values": {"net_doping_per_cm3": [1e+18, 1e+19, 1e+20, 1e+21], "seebeck_coefficient_microvolt_per_K": {"300 K": [424, 234, 92, 27], "600 K": [530, 335, 159, 52], "900 K": [592, 395, 209, 74]}, "seebeck_coefficient_with_scattering_by_density_of_states_microvolt_per_K": {"300 K": [361, 172, 39, 4], "600 K": [458, 263, 96, 9], "900 K": [519, 322, 141, 20]}, "seebeck_coefficient_by_axis_microvolt_per_K": {"a": {"300 K": [424, 234, 91, 26], "600 K": [529, 334, 158, 52], "900 K": [591, 394, 208, 78]}, "b": {"300 K": [407, 215, 57, 45], "600 K": [493, 297, 119, 71], "900 K": [557, 360, 179, 94]}, "c": {"300 K": [427, 238, 96, null], "600 K": [536, 340, 164, null], "900 K": [597, 400, 213, 67]}}, "conductivity_over_relaxation_time_1e18_per_ohm_m_s": {"300 K": [0.062, 0.6, 4.9, 29], "600 K": [0.05, 0.5, 4.4, 28], "900 K": [0.043, 0.42, 3.9, 27]}, "conductivity_over_relaxation_time_by_axis_1e18_per_ohm_m_s": {"a": {"300 K": [0.11, 1.0, 8.3, 46], "600 K": [0.085, 0.84, 7.4, 46], "900 K": [0.072, 0.72, 6.6, 45]}, "b": {"300 K": [0.011, 0.1, 0.65, 2.7], "600 K": [0.007, 0.068, 0.5, 2.6], "900 K": [0.005, 0.049, 0.4, 2.5]}, "c": {"300 K": [0.069, 0.67, 5.8, 38], "600 K": [0.059, 0.58, 5.3, 36], "900 K": [0.051, 0.51, 4.8, 34]}}, "undoped_seebeck_coefficient_microvolt_per_K": {"900 K": 29}, "undoped_seebeck_coefficient_with_scattering_by_density_of_states_microvolt_per_K": {"900 K": 104}, "undoped_seebeck_coefficient_by_axis_microvolt_per_K": {"a": {"900 K": -46}, "b": {"900 K": -641}, "c": {"900 K": 405}}, "undoped_conductivity_over_relaxation_time_1e18_per_ohm_m_s": {"900 K": 0.00041}, "undoped_conductivity_over_relaxation_time_by_axis_1e18_per_ohm_m_s": {"a": {"900 K": 0.00074}, "b": {"900 K": 0.00012}, "c": {"900 K": 0.00037}}, "undoped_carriers_of_each_sign_per_cm3": {"900 K": 5000000000000000.0}, "fermi_level_below_the_valence_band_top_eV": {"300 K": [-0.06, 0.0, 0.11, 0.4], "600 K": [-0.19, -0.07, 0.08, 0.39], "900 K": [-0.34, -0.16, 0.04, 0.37]}, "conductivity_mass_in_electron_masses": {"300 K": [0.46, 0.47, 0.57, 0.97], "600 K": [0.56, 0.57, 0.64, 1.0], "900 K": [0.66, 0.66, 0.72, 1.0]}, "seebeck_mass_in_electron_masses": {"300 K": [0.58, 0.59, 0.7, 0.9], "600 K": [0.66, 0.67, 0.72, 0.87], "900 K": [0.72, 0.72, 0.74, 0.85]}, "highest_power_factor_over_relaxation_time_1e10_W_per_m_K2_s": {"300 K": 4.2, "600 K": 11, "900 K": 19}, "doping_at_that_power_factor_per_cm3": {"300 K": 6e+19, "600 K": 1e+20, "900 K": 2e+20}, "seebeck_coefficient_at_that_power_factor_microvolt_per_K": {"300 K": 119, "600 K": 144, "900 K": 150}, "gap_of_these_bands_eV": 1.52}, "structure": {"cell": {"a": 4.293, "b": 14.589, "c": 11.178}, "sites": [["Ag", "4c", 0, 0.4723, 0.25], ["Ba", "4c", 0, 0.772, 0.25], ["Y", "4a", 0, 0, 0], ["Te", "4c", 0, 0.0909, 0.25], ["Se", "8f", 0, 0.3703, 0.0561]], "relaxed_in": "r²SCAN+rVV10", "starting_structure": "a calculated one from the Open Quantum Materials Database"}, "ground_state": {"method": "r²SCAN+rVV10", "program": "dft", "energy_above_hull_meV_per_atom": 68, "magnetic_order": "none"}, "notes_on_the_results": {"notes": ["The bands are r²SCAN's, corrected by a fit to HSE06's own levels at 36 k-points. Near the edges the fit misses a point that is left out of it by about 1 meV, on average.", "The bands have a gap of 1.52 eV, against a gap of 1.18 eV in r²SCAN with spin–orbit coupling.", "Within 0.3 eV of their top, the valence bands have maxima at Γ (one valley).", "The sums count the calculated bands' states within 1.2 eV of the band edges, with BoltzTraP2's limit on the Fermi function's argument (fd._FD_XMAX) set to 60. For the second set, our script finds the mean squared velocity at each energy in bins of 0.005 meV, on up to eight randomly shifted k-meshes.", "BoltzTraP2 interpolated the bands from 229 k-points that symmetry leaves distinct, and misses further points near the edges by about 1 meV. The crystal's lattice planes lie up to 11.2 Å apart, so each k-point near a band edge was put on a line of 12 across the zone, at right angles to those planes. As a check, the sums were repeated with lines of half as many, and with a Fourier series that is smoother from one line to the next, each time with other random shifts. That changes the given tables of Seebeck coefficients and conductivities by 4% or less, with a coefficient's size taken as at least 86 μV/K and at most 500. Any that it changes by over 5%, or doesn't give, is null, as is an axis's coefficient wherever its conductivity is. So is any mass or power factor that rests on one, or itself changes by over 10%, or whose best doping isn't settled.", "The undoped values hang on the gap, and the coefficient above all on the assumption that electrons and holes have the same relaxation time. At 900 K they hold only for a perfect crystal, since a real one's defects can outnumber so few carriers. At 300 and 600 K so few carriers cross the gap that they aren't given."]}, "run_times": {"this_property": ["r²SCAN single point, 2 runs (12 atoms): 10 s (24 k-points) and 21 s (120 k-points) on 4 vCPUs (AMD EPYC).", "r²SCAN single point with band energies, 2 runs (12 atoms, 24 k-points): 11 s (bands at 8 k-points) and 25 s (bands at 52 k-points) on 4 vCPUs (AMD EPYC).", "r²SCAN+SOC single point with band energies, 4 runs (12 atoms, 24 k-points): from 13 s (bands at 6 k-points) to 82 s (bands at 70 k-points) on 16 vCPUs (Intel Xeon), summing to 2.8 min.", "Gaussian-process model of a hybrid's correction to the bands, 3 runs: 1 to 2 s each on 4 vCPUs (Intel Xeon), summing to 5 s.", "HSE06+SOC single point with band energies, 3 runs (12 atoms, 12 k-points, light settings): from 88 s to 2.5 min (both of those: bands at 9 k-points) on 32 vCPUs (Intel Xeon), summing to 6.1 min.", "r²SCAN+SOC single point with band energies, 2 runs (12 atoms, 24 k-points): 61 s (bands at 64 k-points) and 69 s (bands at 63 k-points) on 16 vCPUs (Intel Xeon).", "BoltzTraP2, band interpolation and Boltzmann transport, 3 runs (12 atoms, 7 bands): from 10 s to 10 s (both of those: 229 irreducible k-points) on 4 vCPUs (AMD EPYC), summing to 30 s.", "BoltzTraP2, band interpolation and search for valleys (12 atoms, 7 bands, 108 irreducible k-points): 4 s on 4 vCPUs (AMD EPYC).", "Together these used 4.7 vCPU-hours."]}}